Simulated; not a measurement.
{"formula": "MgZn2O3", "space_group": "Imm2", "property": "point defect", "of": {"defect": "O vacancy", "site": ["O", "4d", 0, 0.1656, 0.7481]}, "method": {"name": "HSE06 supercell at one k-point, with the atoms held where r²SCAN left them after a search in PBEsol, and corrected for its size", "program": "VASP 6.6.1, with our DFT code for the band gap and the permittivities, and pydefect 0.10.1 for the correction", "known_error": "Seven anion vacancies' levels were 0.5 eV from measured ones on average."}, "notes": ["The remaining notes are on the crystal's structure and ground state.", "The gap of an oxide of Zn, Cd, In or tetravalent Sn in r²SCAN is often half the real one."], "caution": "Some of these results are doubtful; see the notes after them.", "structure": {"cell": {"a": 3.231, "b": 9.662, "c": 4.536}, "sites": [["Mg", "2a", 0, 0, 0], ["Zn", "4d", 0, 0.3333, 0.9961], ["O", "2b", 0, 0.5, 0.7443], ["O", "4d", 0, 0.1656, 0.7481]], "relaxed_in": "r²SCAN", "starting_structure": "a calculated one from the Alexandria database"}, "values": {"host_band_gap_eV": 3.21, "stable_charges": [2, 1, 0], "further_charges_may_be_stable": true, "transition_levels": [{"charges": "+2/+1", "above_valence_band_eV": 1.73, "below_conduction_band_eV": 1.48}, {"charges": "+1/0", "above_valence_band_eV": 1.74, "below_conduction_band_eV": 1.47}]}, "ground_state": {"method": "r²SCAN", "program": "our DFT code", "energy_above_hull_meV_per_atom": 47, "magnetic_order": "none"}, "notes_on_the_results": {"notes": ["Charges from +2 to 0 were calculated, in a supercell of 54 atoms whose images lie 9.6 Å apart. There, at one mean-value k-point, away from Γ, VASP relaxed eight defect structures with PBEsol, and then, with r²SCAN, the best at each charge that the defect held. A relaxation stops, often at its first step in the second functional, once it is predicted to gain under 4 meV more in the first or 8 meV in the second, and that gain is counted. One that runs out of steps may have up to 50 meV left. The size correction (after Kumagai and Oba) uses a static permittivity of 7.5 to 7.8 by axis. Of two sites it is on the one that is lowest at a charge of +2, by 0.48 eV in PBEsol. Its other charges were started only there, and on another site its levels may differ.", "VASP then ran HSE06 on three of the defect's structures and on the perfect cell, with the atoms held. Those are the states that were stable in r²SCAN or might become so, and the hybrid hasn't tested any other charge. The valence-band top is the perfect cell's highest level, moved by r²SCAN's step from its k-point to the true top, and the gap of 3.2 eV is HSE06's by our DFT code.", "As the Fermi level rises through the gap, the defect's charge goes from +2 to +1, then 0. (+2/+1) lies 1.73 eV above the valence-band top and 1.48 eV below the conduction-band bottom. (+1/0) lies 1.74 eV above the valence-band top and 1.47 eV below the conduction-band bottom. No negative state was found to be stable in the gap.", "Counting from the valence-band top, the study from r²SCAN's energies, in the same gap, has (+2/0) at 1.71 eV.", "At a charge of +2, its nearest Mg (at first 1.97 Å away) moves about 0.35 Å outwards, and its 3 nearest Zn (at first 1.98 Å away) move about 0.4 Å outwards. At a charge of +1, with one unpaired electron and 49% of the atoms' spin on three Zn and two O, its nearest Mg (at first 1.97 Å away) moves about 0.1 Å outwards, and its 3 nearest Zn (at first 1.98 Å away) move about 0.1 Å outwards. At a charge of 0, its nearest Mg (at first 1.97 Å away) moves about 0.1 Å outwards, and its 3 nearest Zn (at first 1.98 Å away) move about 0.2 Å inwards.", "No run was made at a negative charge, since the search stops where PBEsol shows no level of the defect's own for more electrons, so such a state isn't ruled out.", "The charge +1 is stable by only 0.01 eV, which is within this method's error, so it may not be stable at all. HSE06 often makes so wide a gap too narrow, by a few tenths of an eV or, in the widest, by over 2 eV, so levels may lie further from one edge or both than is given, and one just inside the true gap may be missed."]}, "run_times": {"this_property": ["Our DFT code, r²SCAN single point (6 atoms, 128 k-points): 6 s on 4 vCPUs (AMD EPYC).", "Our DFT code, HSE06 single point with band energies (6 atoms, 135 k-points, bands at 1 k-point): 20 s on 16 vCPUs (AMD EPYC).", "Our DFT code, r²SCAN single point with band energies (6 atoms, 243 k-points, bands at 4 k-points): 9 s on 4 vCPUs (AMD EPYC).", "Our DFT code, r²SCAN DFPT Γ-point phonons, permittivity and Born charges with their ground state (6 atoms, 192 k-points, further k-points of its own for the field's response): 48 s on 4 vCPUs (Intel Xeon 6975P-C).", "pydefect, finite-size charge corrections, 9 runs: 2 to 3 s each on 4 vCPUs (AMD EPYC), summing to 26 s.", "Its runs, timed or not, include those on the perfect crystal, and the semilocal search for the defect's structures."]}}